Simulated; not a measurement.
{"formula": "Y3Fe2Si3", "space_group": "Cmcm", "property": "Bader charges", "method": {"name": "r²SCAN, with Bader's analysis of the density", "program": "our DFT code", "known_error": "In our tests on over 100 crystals, our DFT code's and VASP's mean charges of an element differed by 0.01 e in the median, and by about 0.3 e at most, in perchlorates, where our DFT code's match a calculation with all the electrons."}, "notes": ["Sites are numbered by element in the order of the structure's list, and are given only where an element's atoms differ by 0.05 e or more.", "A Bader charge is not an oxidation state: in a salt it's usually smaller, and in an alloy it also counts how the atoms share the space.", "Our own script averages the atoms' charges, and gives any maximum of the density on a bond between two like atoms of a non-metal or metalloid to those atoms.", "Electrons between the atoms, as in an electride, count as an atom's unless the density has a maximum there.", "The remaining notes are on the crystal's structure and ground state.", "r²SCAN puts the magnetic metals Cr, Fe and Co too low in energy beside many of their compounds, so one that has been made can seem unstable, most of all where that element is among its competing phases.", "r²SCAN can give a metal moments that are too large, or that the real one lacks, and can choose the wrong order."], "values": {"mean_charges_e": {"Y": 1.57, "Fe": -0.38, "Si": -1.32}, "charges_of_unlike_sites_e": {"Si1": -1.87, "Si2": -1.05}, "mean_basin_volumes_Å3": {"Y": 16.0, "Fe": 16.5, "Si": 23.4}}, "structure": {"cell": {"a": 4.136, "b": 10.543, "c": 13.854}, "sites": [["Y", "4c", 0, 0.1342, 0.25], ["Y", "8f", 0, 0.4192, 0.1137], ["Fe", "8f", 0, 0.285, 0.5816], ["Si", "4c", 0, 0.8277, 0.25], ["Si", "8f", 0, 0.1184, 0.0386]], "relaxed_in": "r²SCAN", "starting_structure": "a calculated one from the Materials Project"}, "ground_state": {"method": "r²SCAN", "program": "our DFT code", "energy_above_hull_meV_per_atom": 39, "magnetic_order": "antiferromagnetic"}, "run_times": {"this_property": ["Our DFT code, r²SCAN single point with Bader charges (16 atoms, 288 k-points, spin-polarised): 2.1 min on 16 vCPUs (Intel Xeon)."]}}